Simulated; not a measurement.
{"material": "amorphous Ni₈₁B₁₉", "nominal_atomic_percent": {"B": 19.0, "Ni": 81.0}, "how_its_cells_were_made": "The learned potential PET-MAD-S 1.6 cooled 6 melts of about 100 atoms (starting temperature 2400 to 2700 K) at 66 to 73 K/ps, with its pressure corrected to DFT's, to 45% of their starting temperature, and then to 300 K in a few ps. VASP, in r²SCAN at one k-point, with collinear spin from a ferromagnetic start, then relaxed each glass's atoms and volume at 0 K. So fast a quench leaves more disorder than a real glass has, and the composition may really crystallise or unmix.", "cell": "Number 4 of 6. One cell's values scatter about the glass's.", "atoms_in_the_cell": {"B": 18, "Ni": 79}, "structure": {"method": "A learned potential's quench, relaxed in r²SCAN by VASP.", "cubic_cell_side_angstrom": 9.812, "positions_angstrom": {"B": [[4.27, 4.3, 3.78], [8.1, 1.05, 8.47], [5.24, 1.59, 1.3], [0.97, 3.69, 9.15], [3.11, 6.46, 1.64], [2.19, 2.7, 5.67], [6.38, 7.27, 1.91], [1.58, 1.48, 4.41], [3.66, 2.47, 0.95], [8.66, 5.3, 2.34], [9.68, 6.94, 7.73], [9.18, 4.16, 6.15], [4.58, 9.03, 5.2], [2.33, 5.75, 6.35], [4.6, 8.89, 9.5], [8.42, 2.44, 3.52], [1.38, 7.56, 3.33], [6.17, 5.23, 9.12]], "Ni": [[2.65, 5.8, 3.63], [0.56, 4.36, 2.73], [4.73, 1.61, 9.04], [2.82, 8.9, 6.17], [0.11, 2.61, 5.09], [9.7, 8.72, 2.39], [9.55, 6.58, 3.73], [8.02, 6.16, 8.9], [4.82, 0.4, 6.81], [7.32, 4.29, 6.68], [1.87, 5.48, 9.43], [6.2, 7.46, 9.67], [7.34, 8.86, 2.74], [4.43, 5.8, 0.17], [6.31, 0.33, 4.86], [5.78, 5.27, 5.11], [4.49, 7.93, 1.65], [2.37, 3.26, 3.79], [4.77, 0.1, 3.05], [1.12, 6.44, 1.68], [1.75, 3.86, 7.23], [1.67, 1.86, 8.68], [8.07, 8.19, 4.9], [8.08, 0.33, 6.53], [5.98, 9.63, 0.99], [3.24, 4.42, 1.77], [3.53, 2.27, 7.08], [0.14, 8.58, 6.4], [7.54, 3.79, 9.04], [7.52, 2.37, 5.25], [5.44, 3.53, 0.66], [6.27, 3.92, 3.26], [0.41, 1.97, 2.79], [8.71, 6.24, 6.1], [6.63, 1.6, 2.83], [4.38, 2.48, 2.86], [8.25, 9.2, 0.11], [6.2, 8.25, 6.28], [9.19, 2.48, 7.39], [5.25, 3.9, 7.86], [4.93, 5.87, 2.72], [7.26, 6.28, 3.45], [9.49, 4.82, 0.5], [2.15, 8.58, 1.86], [2.89, 7.68, 9.7], [7.02, 1.73, 0.17], [0.32, 7.68, 9.51], [3.55, 0.37, 0.79], [6.83, 5.36, 1.19], [3.26, 3.59, 9.18], [0.95, 0.38, 0.71], [5.24, 2.76, 5.29], [4.06, 6.84, 5.67], [1.48, 7.14, 5.26], [4.43, 7.94, 7.84], [6.03, 6.19, 7.38], [3.27, 8.23, 3.86], [8.16, 3.36, 1.81], [3.52, 4.34, 5.65], [8.08, 8.11, 7.75], [9.65, 4.92, 7.92], [3.5, 1.07, 4.9], [8.55, 0.88, 1.79], [8.41, 7.07, 1.36], [1.83, 7.25, 7.62], [0.94, 4.86, 5.19], [3.65, 5.63, 7.76], [6.6, 2.01, 7.46], [2.85, 9.7, 8.36], [9.37, 2.27, 9.77], [1.13, 9.39, 4.33], [5.62, 7.83, 3.98], [1.69, 2.83, 1.07], [6.37, 9.59, 8.42], [8.44, 4.39, 4.27], [2.48, 0.95, 2.72], [8.76, 0.55, 4.19], [0.05, 0.13, 8.31], [1.4, 0.98, 6.44]]}}, "density": {"method": "The volume that VASP's r²SCAN gave after the learned potential's quench.", "known_error": "Against 31 measured amorphous metals it was 3% high on average, and its root-mean-square error in a change was 9%.", "g_per_cm3": 8.49}}